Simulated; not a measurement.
{"material": "amorphous SiO₂/largely crystalline HfO₂ with an oxide layer of 50% Ag and 50% Tl", "family": "dipole layers between amorphous silica and largely crystalline hafnia", "design": {"dopant": "Ag", "codopant": "Tl", "share": 50}, "added_cations_1e14_per_cm2": {"Ag": 3.63, "Tl": 3.63}, "method": "Learned potentials made this structure. NEP89 quenched the two films, and PET-MAD relaxed them, and then, with every mass set to 25 u, melted the middle of the stack at 5000 K, held it at 3200 K for 4.5 ps, cooled it to 1400 K in 9 ps and then to 100 K, and relaxed it. r²SCAN at 500 eV (PAW, Γ point, dipole correction) then relaxed it for up to 12 steps, towards 0.12 eV/Å. Atoms tagged 0 stayed where the potentials put them, and those tagged 2 moved as one body. The undoped stacks' and crystalline oxides' values were calculated beforehand in the DFT code, with the same PAW files. A threshold shift is the vacuum step of a blank, which is the same stack with a layer of HfO₂, less this stack's.", "check_against_measurements": "This method missed its check: for six elements, differences between mean shifts were 0.32 V off, where 0.25 was allowed and predicting no change gives 0.44. That supports a large change's direction, and not its size. The other quantities are unchecked. No measured shift was compared for Ag. No measured shift was compared for Tl.", "limits": "There is no silicon channel, gate metal or fixed charge, and the layer was put at the interface by hand. The potentials have no explicit long-range electrostatics. PET-MAD's energies favour large dipoles more than r²SCAN's do, so it probably exaggerates differences between layers. The slab's free faces can set its gap. The melt's height is fixed by an assumed volume for each oxide, which the added thickness mostly repeats.", "note": "This is one small glass. Its step scatters from glass to glass by 0.6 to 1.2 V, depending on the layer, so only the mean of many is a prediction. A state's shares are as the DFT code divides it among the atoms, and another division would give other shares.", "zero_of_the_shifts": "The blank only adds HfO₂ to HfO₂, which should shift nothing, yet its vacuum step lies 0.26 ± 0.05 V from that of the stack with no layer, for an unknown cause. So the zero of these shifts is unsure by about that much, and those from the blank were mostly more negative than the measured ones.", "threshold_shift_of_all_cells_V": {"mean": -0.949, "standard_error": 0.081, "cells": 123, "mean_from_the_stack_with_no_layer": -0.672}, "r2SCAN": {"vacuum_step_hafnia_less_silica_eV": -0.19, "slab_gap_eV": 2.032, "highest_filled_state_shares": {"Si": 0.0, "O": 0.61, "Hf": 0.03, "Tl": 0.25, "Ag": 0.11}, "lowest_empty_state_shares": {"Si": 0.01, "O": 0.34, "Hf": 0.03, "Tl": 0.09, "Ag": 0.53}, "threshold_shift_V": -1.902, "largest_force_left_eV_per_angstrom": 0.103, "dopants": {"Ag": {"effective_coordination_number": 1.82, "oxygen_bond_angstrom": 2.163, "share_of_its_oxygens_on_Si": 0.43, "share_of_its_oxygens_on_Hf": 0.57}, "Tl": {"effective_coordination_number": 2.82, "oxygen_bond_angstrom": 2.521, "share_of_its_oxygens_on_Si": 0.0, "share_of_its_oxygens_on_Hf": 1.0}}, "Si_O_Si_bridges": 47, "oxygens_on_one_Si": 2, "O_O_bonds": 0}, "structure_from_the_learned_potentials": {"cell_angstrom": [10.5, 10.5, 29.0], "elements": "Si O Si Si Si O O O O Si O O Si O O O O O Si O O Si O O Si Si O Si O Si O O O O Si O O Si O Si O O O Si Si O Si Si Si O Si O O O Si O O O O O O O O Si O O O O O Si O O O Hf Hf Hf Hf Hf Hf O Hf O Hf O O O O O Hf Hf O O O O Hf O O O Hf O O O O O Hf O O O O Hf Hf Hf Hf O O O O O O O O Hf O Hf O O O Hf O O O O Hf O O O O Hf O Hf O O Hf O Tl O O O Tl Ag Tl Tl Ag Ag Ag O", "tags": "111101100011101111100011001001100010010001111001001111000110010000110111121221211111212122211222211112121211212212112211112112211122112222221222111111111111", "positions_angstrom": [[9.498, 8.813, 11.817], [8.95, 10.316, 11.966], [6.831, 7.749, 12.028], [2.307, 7.309, 9.645], [8.864, 7.868, 6.467], [10.258, 2.079, 12.146], [1.868, 6.061, 10.693], [5.533, 2.681, 6.804], [7.373, 4.471, 6.164], [2.384, 2.802, 9.02], [1.757, 0.675, 11.56], [9.125, 3.777, 10.514], [5.223, 5.086, 11.901], [10.433, 10.126, 8.695], [4.679, 10.112, 10.606], [8.782, 1.232, 9.902], [9.476, 8.14, 10.321], [3.403, 1.81, 9.793], [8.172, 7.488, 9.536], [9.747, 3.645, 5.516], [7.304, 3.575, 8.608], [9.928, 2.061, 5.896], [6.256, 6.252, 12.379], [0.553, 8.893, 12.362], [4.35, 5.27, 8.924], [6.373, 3.944, 7.315], [2.381, 8.656, 10.545], [0.784, 9.171, 7.683], [3.167, 4.187, 8.805], [2.142, 5.148, 12.064], [2.118, 3.474, 11.953], [6.188, 0.344, 5.786], [8.029, 0.079, 7.631], [1.421, 7.861, 8.369], [1.198, 2.212, 11.416], [2.064, 2.247, 7.557], [4.922, 0.519, 8.138], [6.079, 2.135, 11.975], [10.311, 8.581, 6.546], [8.949, 4.845, 6.297], [3.718, 6.763, 9.004], [1.168, 5.498, 13.296], [8.368, 7.894, 12.628], [8.559, 4.452, 9.21], [4.747, 0.942, 9.677], [1.906, 10.106, 7.0], [2.13, 1.106, 6.423], [8.919, 1.39, 11.498], [5.07, 1.144, 6.638], [5.334, 5.141, 7.656], [4.757, 9.982, 12.221], [5.821, 8.844, 12.682], [5.874, 1.88, 10.387], [8.034, 5.914, 9.737], [7.746, 10.481, 6.025], [3.649, 1.097, 5.84], [9.071, 6.394, 5.792], [5.144, 5.003, 10.309], [5.605, 3.615, 12.469], [9.815, 1.931, 7.525], [0.899, 1.515, 5.425], [5.236, 0.956, 12.774], [9.45, 4.824, 7.854], [9.256, 0.728, 8.463], [8.181, 7.773, 7.952], [7.981, 8.925, 5.585], [3.732, 5.497, 12.522], [7.65, 2.001, 12.296], [8.751, 1.072, 5.308], [1.945, 9.574, 11.802], [6.908, 8.055, 10.427], [1.028, 2.654, 9.865], [8.798, 9.054, 19.837], [7.04, 9.172, 23.263], [5.214, 7.522, 18.11], [8.79, 6.587, 22.164], [5.288, 1.336, 22.161], [3.567, 4.902, 19.528], [5.288, 6.585, 22.165], [0.046, 8.782, 17.96], [7.02, 4.921, 19.553], [7.204, 6.229, 18.016], [8.79, 2.373, 18.512], [7.114, 3.498, 17.98], [1.787, 10.466, 23.632], [0.035, 6.312, 18.055], [0.043, 5.179, 21.685], [1.746, 6.34, 20.058], [0.04, 9.174, 23.264], [1.788, 6.586, 22.168], [0.036, 10.428, 21.68], [1.717, 1.091, 19.953], [5.331, 1.961, 16.206], [3.537, 10.423, 21.677], [0.04, 3.922, 23.266], [7.04, 2.449, 21.874], [1.787, 2.772, 23.689], [5.306, 6.323, 19.901], [8.818, 7.598, 18.443], [7.107, 8.726, 17.925], [8.806, 6.351, 20.041], [8.79, 8.023, 23.691], [10.432, 3.52, 18.021], [5.288, 10.464, 23.634], [7.008, 10.109, 19.532], [0.04, 7.704, 21.873], [8.772, 3.818, 19.919], [3.481, 1.015, 18.07], [8.787, 10.465, 23.638], [3.536, 10.147, 19.53], [8.79, 1.336, 22.163], [3.54, 9.172, 23.262], [0.054, 10.203, 19.535], [1.789, 8.026, 23.692], [5.313, 1.049, 19.957], [5.269, 9.036, 19.645], [7.041, 10.422, 21.678], [3.538, 7.698, 21.876], [7.163, 0.986, 18.055], [8.83, 1.077, 20.055], [3.44, 8.753, 17.928], [5.315, 2.29, 18.238], [0.039, 2.456, 21.871], [1.767, 2.389, 18.214], [1.776, 9.04, 19.849], [7.04, 7.699, 21.874], [8.786, 5.214, 23.635], [1.764, 7.574, 18.454], [10.44, 1.026, 17.977], [5.283, 7.044, 16.16], [5.289, 2.772, 23.688], [3.535, 5.171, 21.682], [0.038, 4.93, 19.546], [5.31, 3.79, 19.737], [7.037, 5.173, 21.68], [3.538, 2.449, 21.874], [5.287, 5.213, 23.638], [3.538, 3.92, 23.265], [8.791, 2.773, 23.691], [1.786, 1.338, 22.16], [3.574, 3.522, 17.954], [5.289, 8.023, 23.688], [7.039, 3.92, 23.263], [1.789, 5.215, 23.644], [0.178, 0.511, 15.554], [3.277, 9.532, 12.775], [1.792, 3.833, 19.707], [1.74, 2.335, 16.118], [6.956, 0.126, 15.704], [4.105, 3.741, 15.658], [3.524, 0.416, 15.67], [6.951, 5.224, 15.779], [9.801, 5.003, 12.106], [4.118, 6.368, 14.62], [1.43, 3.972, 14.848], [3.397, 6.269, 18.073]]}, "structure_after_r2SCAN": {"cell_angstrom": [10.5, 10.5, 29.0], "elements": "Si O Si Si Si O O O O Si O O Si O O O O O Si O O Si O O Si Si O Si O Si O O O O Si O O Si O Si O O O Si Si O Si Si Si O Si O O O Si O O O O O O O O Si O O O O O Si O O O Hf Hf Hf Hf Hf Hf O Hf O Hf O O O O O Hf Hf O O O O Hf O O O Hf O O O O O Hf O O O O Hf Hf Hf Hf O O O O O O O O Hf O Hf O O O Hf O O O O Hf O O O O Hf O Hf O O Hf O Tl O O O Tl Ag Tl Tl Ag Ag Ag O", "tags": "111101100011101111100011001001100010010001111001001111000110010000110111121221211111212122211222211112121211212212112211112112211122112222221222111111111111", "positions_angstrom": [[9.482, 8.814, 11.814], [8.913, 10.309, 11.939], [6.814, 7.772, 12.014], [2.306, 7.313, 9.634], [8.864, 7.868, 6.467], [10.229, 2.079, 12.13], [1.82, 6.048, 10.612], [5.533, 2.681, 6.804], [7.373, 4.471, 6.164], [2.384, 2.802, 9.02], [1.742, 0.686, 11.548], [9.131, 3.802, 10.509], [5.198, 5.108, 11.878], [10.433, 10.126, 8.695], [4.658, 10.113, 10.599], [8.776, 1.247, 9.891], [9.468, 8.134, 10.318], [3.394, 1.805, 9.791], [8.163, 7.491, 9.536], [9.747, 3.645, 5.516], [7.304, 3.575, 8.608], [9.928, 2.061, 5.896], [6.221, 6.284, 12.345], [0.533, 8.906, 12.354], [4.35, 5.27, 8.924], [6.373, 3.944, 7.315], [2.37, 8.65, 10.552], [0.784, 9.171, 7.683], [3.167, 4.187, 8.805], [2.114, 5.186, 12.005], [2.058, 3.511, 11.962], [6.188, 0.344, 5.786], [8.029, 0.079, 7.631], [1.421, 7.861, 8.369], [1.172, 2.224, 11.416], [2.064, 2.247, 7.557], [4.922, 0.519, 8.138], [6.055, 2.158, 11.955], [10.311, 8.581, 6.546], [8.949, 4.845, 6.297], [3.718, 6.763, 9.004], [1.146, 5.686, 13.186], [8.348, 7.898, 12.618], [8.551, 4.464, 9.206], [4.74, 0.942, 9.676], [1.906, 10.106, 7.0], [2.13, 1.106, 6.423], [8.894, 1.384, 11.493], [5.07, 1.144, 6.638], [5.334, 5.141, 7.656], [4.733, 10.0, 12.218], [5.81, 8.872, 12.658], [5.864, 1.89, 10.366], [8.01, 5.919, 9.723], [7.746, 10.481, 6.025], [3.649, 1.097, 5.84], [9.071, 6.394, 5.792], [5.168, 5.001, 10.284], [5.585, 3.639, 12.443], [9.815, 1.931, 7.525], [0.899, 1.515, 5.425], [5.193, 0.988, 12.739], [9.45, 4.824, 7.854], [9.256, 0.728, 8.463], [8.181, 7.773, 7.952], [7.981, 8.925, 5.585], [3.696, 5.531, 12.426], [7.625, 2.013, 12.274], [8.751, 1.072, 5.308], [1.926, 9.584, 11.802], [6.901, 8.075, 10.41], [1.026, 2.665, 9.862], [8.446, 9.572, 19.654], [6.683, 9.7, 23.083], [4.859, 8.062, 17.947], [8.433, 7.116, 21.984], [4.931, 1.864, 21.981], [3.201, 5.435, 19.35], [4.931, 7.114, 21.985], [-0.306, 9.333, 17.752], [6.668, 5.453, 19.382], [6.87, 6.764, 17.838], [8.433, 2.91, 18.343], [6.758, 4.042, 17.801], [1.43, 10.995, 23.452], [-0.321, 6.854, 17.883], [-0.314, 5.708, 21.505], [1.398, 6.863, 19.866], [-0.318, 9.703, 23.084], [1.431, 7.114, 21.988], [-0.322, 10.957, 21.5], [1.358, 1.607, 19.77], [4.972, 2.501, 16.05], [3.18, 10.952, 21.497], [-0.318, 4.451, 23.086], [6.683, 2.977, 21.694], [1.429, 3.301, 23.509], [4.955, 6.853, 19.708], [8.462, 8.126, 18.272], [6.748, 9.274, 17.742], [8.449, 6.875, 19.857], [8.433, 8.552, 23.511], [10.088, 4.047, 17.846], [4.931, 10.993, 23.454], [6.655, 10.646, 19.37], [-0.317, 8.233, 21.694], [8.42, 4.344, 19.742], [3.151, 1.53, 17.911], [8.43, 10.994, 23.458], [3.185, 10.665, 19.366], [8.433, 1.865, 21.983], [3.182, 9.7, 23.082], [-0.31, 10.724, 19.376], [1.432, 8.554, 23.512], [4.964, 1.57, 19.787], [4.92, 9.56, 19.473], [6.684, 10.95, 21.498], [3.181, 8.227, 21.696], [6.801, 1.524, 17.889], [8.462, 1.6, 19.877], [3.097, 9.288, 17.746], [4.957, 2.821, 18.084], [-0.319, 2.985, 21.691], [1.416, 2.897, 18.07], [1.416, 9.56, 19.662], [6.683, 8.227, 21.694], [8.429, 5.743, 23.455], [1.415, 8.103, 18.268], [10.049, 1.544, 17.824], [4.986, 7.592, 15.976], [4.932, 3.301, 23.508], [3.178, 5.7, 21.502], [-0.314, 5.458, 19.37], [4.951, 4.323, 19.556], [6.679, 5.701, 21.5], [3.181, 2.978, 21.694], [4.93, 5.742, 23.458], [3.18, 4.449, 23.085], [8.433, 3.302, 23.511], [1.429, 1.866, 21.98], [3.203, 4.045, 17.78], [4.932, 8.552, 23.508], [6.682, 4.449, 23.083], [1.432, 5.744, 23.464], [-0.175, 0.652, 15.589], [3.26, 9.532, 12.773], [1.434, 4.36, 19.542], [1.371, 2.654, 16.013], [6.606, 0.6, 15.616], [3.878, 4.337, 15.504], [3.189, 0.968, 15.516], [6.638, 5.744, 15.654], [9.796, 5.017, 12.099], [3.781, 6.872, 14.471], [1.197, 4.248, 14.769], [3.049, 6.8, 17.881]]}, "run_times": ["melt and quench of 2 cells with the learned potential PET-MAD, 64 runs (156 atoms): 1,989 to 6,281 s each on 4 vCPUs (AMD EPYC, Intel Xeon).", "r²SCAN relaxation, 124 runs (156 atoms): 122 to 889 s each on 16 vCPUs (AMD EPYC, Intel Xeon).", "HSE06 single point, 4 runs (156 atoms): 450 to 810 s each on 16 vCPUs (AMD EPYC, Intel Xeon)."]}